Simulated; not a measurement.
{"formula": "Bi3Sb2", "space_group": "Cm", "property": "Mössbauer parameters", "of": {"nucleus": "121Sb"}, "method": {"name": "r²SCAN+rVV10", "program": "dft", "known_error": "These runs use's own PAW data, which differ from the ground state's."}, "notes": ["The parameters are for atoms at rest. Velocities are for the γ ray of 37.13 keV. The coupling is eQVzz, for the ground level's tabulated quadrupole moment Q of −543 mb (Stone, IAEA, INDC(NDS)-0833, 2021). A site's number counts its element's sites in the structure's order.", "Spin–orbit coupling is left out, which can move the gradients at and beside Bi and Sb. In our tests it moved some heavy elements' by next to nothing, and Bi's in Bi₂Se₃ by over half."], "caution": "The crystal's structure or ground state is in some doubt; see the notes after the results.", "structure": {"cell": {"a": 7.698, "b": 22.258, "c": 4.692, "beta": 123.08}, "sites": [["Bi", "2a", 0, 0, 0], ["Bi", "2a", 0.4739, 0, 0.4061], ["Bi", "4b", 0.0038, 0.1992, -0.0019], ["Bi", "4b", 0.004, 0.3973, -0.0033], ["Sb", "4b", 0.4679, 0.3999, 0.3966], ["Sb", "4b", 0.4686, 0.2012, 0.396]], "relaxed_in": "r²SCAN+rVV10", "starting_structure": "a guess, made by putting other elements into another crystal's structure, and relaxing or resizing it with learned potentials"}, "values": {"sites": {"Sb1": {"isomer_shift_mm_per_s": -2.03, "quadrupole_coupling_mm_per_s": 2.57, "Vzz_1e21_V_per_m2": -5.86, "asymmetry": 0.04, "Vzz_axis": "at 58° to its shortest bond (to Bi)"}, "Sb2": {"isomer_shift_mm_per_s": -2.09, "quadrupole_coupling_mm_per_s": 2.52, "Vzz_1e21_V_per_m2": -5.74, "asymmetry": 0.12, "Vzz_axis": "at 62° to its shortest bond (to Bi)"}}, "mean_isomer_shift_mm_per_s": -2.06}, "ground_state": {"method": "r²SCAN+rVV10", "program": "dft", "energy_above_hull_meV_per_atom": null, "magnetic_order": "none"}, "notes_on_the_results": {"notes": ["By Löwdin's projections in the DFT code, Sb1's valence shell holds 1.78 s and 3.32 p electrons, of which the p orbital along the axis of Vzz holds 1.17 electrons, and the two across it 1.08 each on average; Sb2's valence shell holds 1.78 s and 3.32 p electrons, of which the p orbital along the axis of Vzz holds 1.16 electrons, and the two across it 1.08 each on average. These counts move charge from anions to cations, so they compare only between sites with like neighbours, and to about 0.03 electron. In our tests an imbalance of under 0.2 electron followed the gradient poorly. In a few test crystals an s electron was worth about −19 mm/s of shift, and a p electron +1.", "The isomer shift is against InSb, from the density at the nucleus by a straight line that is fitted to the measured shifts of 16 sites. How well it ranks similar crystals hasn't been tested.", "The remaining notes are on the crystal's structure and ground state.", "The ground state's bands, in r²SCAN+rVV10, touch or overlap only slightly, and that functional can close a real gap.", "We don't give the energy above the hull, which is in doubt."]}, "run_times": {"this_property": ["r²SCAN+rVV10 single point with electric field gradients (10 atoms, 1,296 k-points): 96 s on 16 vCPUs (Intel Xeon).", "r²SCAN+rVV10 single point with electric field gradients on a coarser k-mesh as a check (10 atoms, 560 k-points): 2.4 min on 4 vCPUs (Intel Xeon).", "r²SCAN+rVV10 single point (10 atoms, 120 k-points): 14 s on 16 vCPUs (AMD EPYC).", "Together these used 39 vCPU-minutes."]}}